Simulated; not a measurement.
{"property": "adsorption energy", "adsorbate": "H2S", "adsorbate_name": "hydrogen sulfide", "adsorbate_formula": "H2S", "surface": "bare tetragonal W₂N(001), of the β-Mo₂N type", "series": ["Adsorption of the hydrides of Si, P, S and Cl on bare tetragonal W₂N(001), of the β-Mo₂N type, changing the element", "Adsorption of H2S on the bare (100) faces of cubic nitrides and carbides, changing the compound"], "definition": "The energy of the slab with one adsorbate, less those of the relaxed clean slab and the free adsorbate, so that a negative one means binding. It has no zero-point, thermal or spin–orbit term.", "method": "Plane-wave PAW DFT, with a dipole correction and Gaussian smearing of 0.2 eV, extrapolated to none. r²SCAN+rVV10 relaxed the slabs at a cutoff of 570 eV with a shifted 2×2 mesh, and their energies are single points with a Γ-centred 3×3 mesh. rev-vdW-DF2, vdW-DF2 and RPBE each relaxed the lowest structure and its references again, with no search of its own (so a looser form may be lower in it) and with the slab scaled to its own lattice, at 510 eV (570 for vdW-DF2). The free adsorbate is in a box, at Γ with 0.01 eV of smearing. The DFT code's cutoffs are the middle of a smooth edge, and its single points have its search for lower electronic states. The slab's runs have no spin.", "slab": "The slab was cut from the bulk crystal, with 4 atomic layers. The lowest 2 are held at the bulk's places. The best arrangements from annealing with the learned potential PET-MAD-S were at most 0.01 eV lower in DFT. Its cell has 64 W and 32 N, and one adsorbate on one side, which is 0.68 per nm².", "search": "The learned potential PET-MAD with D3 and another learned potential proposed poses from 208 starts and 24 further moves. DFT took a few steps in 12 trials, and went on to relax 6. The search was for the whole molecule, and didn't look for its reactions, whose products may lie much lower. Starts were put in contact, so a barrier may lie between the gas and a structure here.", "known_errors": "Against 5 measured energies of small molecules on RuO₂, IrO₂ and TiN, r²SCAN+rVV10 failed our check. It missed them by 0.47 eV on average (41% of their mean), mostly binding too strongly. The other methods' errors in the energies were 31% in rev-vdW-DF2, 17% in vdW-DF2 and 36% in RPBE. None of those adsorbates had S. Against the RPA on its own structures, on Cu, Ru, Mo and TiN, r²SCAN+rVV10 bound molecules more strongly by 0.42 eV on average (44%, in 38 cases), and atoms and radicals by 0.45 eV (12%, in 17). rev-vdW-DF2 did so by 21% and 13%. In 70 random cases, two searches that were at least as thorough as this one differed by over 0.05 eV in five (by up to 1.2 eV, or about 50%), and in a sixth only one of them found a minimum with the molecule whole. So a lower structure is missed in a few per cent or more. In 25 cases, 1.3 to 2 times the area moved the energy by 0.02 eV on average (1%), and 0.19 at most. On ten metallic faces two more held layers moved CO's and O's energies by 0.06 eV on average (2%), and by 0.13 at most.", "notes": ["This ordered crystal is a model of the cubic phase, whose N atoms are disordered.", "Relaxed again without the adsorbate, the slab ended 0.48 eV below its first form in r²SCAN+rVV10, and the energies count from that lower one. The search was then made again on the lowered slab, and its counts are of that second one.", "The energies here count from a higher, metastable form."], "doubts": ["Some of these results are doubtful; see the notes after them."], "adsorption_energy_eV": {"r²SCAN+rVV10": -1.17, "rev-vdW-DF2": -1.08, "vdW-DF2": -0.64, "RPBE": -0.48}, "agreement": "The 4 functionals agree on the sign. They span 0.69 eV, or 59% of r²SCAN+rVV10's value.", "lower_product_from_another_start": {"about": "So in r²SCAN+rVV10 the whole adsorbate is at best metastable. The barrier to this wasn't calculated and may be high, and other products may lie lower.", "binding": "It is split into S (bonded to the surface's W) and 2 × H (bonded to the surface's W). Within the adsorbate 2 S–H bonds opened.", "energy_from_the_same_zero_eV": {"r²SCAN+rVV10": -4.33, "rev-vdW-DF2": -4.09, "vdW-DF2": -3.21, "RPBE": -2.98}}, "in_r²SCAN+rVV10": {"geometry": {"about": "A bond here is a distance within 0.4 Å of the sum of two covalent radii, or 0.3 Å with H.", "binding": "Its S is bonded to 1 W of the surface. It donates 1 hydrogen bond. Within the slab 5 W–N bonds opened and 2 W–N bonds formed.", "bonds_to_the_surface": {"adsorbate S (which had bonds to 2 H) to surface W (which had 2 N among its neighbours)": {"ang": [2.53], "bond_index_ICOBI": [0.46]}}, "hydrogen_bonds_ang": [{"adsorbate S–H···N": 2.17}], "height_of_its_lowest_S_over_the_outermost_N_and_W_ang": 2.18, "its_most_changed_bonds_free_and_adsorbed_ang": {"S–H": [[1.341, 1.367], [1.341, 1.35]]}, "angles_free_and_adsorbed_deg": {"at its bonded S": [[91.9], [93.9]]}, "largest_move_in_the_slab_but_for_H_ang": {"N": 3.69}, "shortest_distance_to_its_periodic_images_ang": 10.33}, "parts_of_the_energy_eV": {"straining_the_slab": 0.08, "straining_the_adsorbate": 0.01, "joining_the_two_in_those_shapes": -1.26}, "rVV10's_term_within_the_whole_eV": -0.24, "bader_charges_e": {"net_on_the_adsorbate's_atoms": 0.02, "at_its_closest_bonds_before_and_after": {"adsorbate S (which had bonds to 2 H)": [0.06, -0.06], "surface W (which had 2 N among its neighbours)": [0.72, 0.82]}}, "dipole_of_the_free_adsorbate_debye": 1.01, "work_function_clean_and_covered_eV": [3.9, 3.68], "d_band_centre_of_the_clean_site_from_the_fermi_level_eV": {"W": -0.26}, "vibrations": {"about": "Harmonic and unscaled. The slab is fixed but for atoms bonded to the adsorbate (unless 6.5 or more times as heavy as their partner), so some modes are partly the slab's. The zero-point change is with all of it fixed. The adsorbed list has only modes with over 12% of their kinetic energy on the adsorbate. Modes against the surface are rough, and those under 100 cm⁻¹ aren't listed.", "free_per_cm": [2717, 2702, 1202], "adsorbed_per_cm": [2596, 2415, 1130, 579, 517, 242, 172, 164, 143, 103], "change_of_zero_point_energy_on_adsorption_eV": 0.08}, "other_relaxed_structures": [{"binding": "Its S is bonded to 1 W of the surface.", "closest_bonds": ["adsorbate S (which had bonds to 2 H) to surface W (which had 3 N among its neighbours), 2.49 Å"], "energy_from_the_same_zero_eV": -1.04}], "structure": {"about": "In Å, from the slab's nearest atom, with z along the outward normal.", "cell_ang": [[12.103, 0.0, 0.0], [0.0, 12.103, 0.0], [0.0, 0.0, 23.0]], "adsorbate": ["S 2.12 1.79 1.38", "H 1.70 3.01 1.77", "H 0.90 1.21 1.57"], "nearest_atoms_of_the_slab": ["N 0.00 0.00 0.00", "W 2.05 1.91 -1.15", "N 0.48 3.39 -0.88", "N 3.51 0.32 -0.89", "W -0.87 1.70 -1.09", "W 2.03 4.96 -1.04", "W 1.65 -0.96 -1.03", "W 5.07 1.92 -1.06", "W -1.13 -1.18 -1.03", "N -2.66 0.38 -0.87", "W -1.05 1.86 -5.13", "W -2.56 0.31 -2.99", "W 0.43 3.34 -3.03"]}}, "as_the_other_functionals_relaxed_it": {"rev-vdW-DF2": {"lattice_longer_by_percent": 0.4, "binding": "Its S is bonded to 1 W of the surface. It donates 1 hydrogen bond.", "bond_from_its_S_to_W_ang": 2.54}, "vdW-DF2": {"lattice_longer_by_percent": 2.9, "binding": "Its S is bonded to 1 W of the surface. Within the slab 1 W–N bond opened.", "bond_from_its_S_to_W_ang": 2.65, "clean_slab's_largest_move_from_r²SCAN+rVV10's_scaled_one_ang": 0.4}, "RPBE": {"lattice_longer_by_percent": 1.2, "binding": "Its S is bonded to 1 W of the surface.", "bond_from_its_S_to_W_ang": 2.58, "clean_slab's_largest_move_from_r²SCAN+rVV10's_scaled_one_ang": 0.5}}, "orbital_levels_from_the_vacuum_eV": {"about": "An empty level within 1.2 eV of the vacuum is left out.", "r²SCAN+rVV10": {"free_adsorbate": {"highest_filled": -6.54}}}, "notes_on_the_results": {"doubts": ["In rev-vdW-DF2 the lower product moved an atom of the slab by 3.7 Å, against 0.2 in r²SCAN+rVV10, and opened 4 bonds in all, against 2, so that value may be for another structure.", "In vdW-DF2 the lower product moved an atom of the slab by 3.9 Å, against 0.2 in r²SCAN+rVV10, and opened 4 bonds in all, against 2, so that value may be for another structure.", "In RPBE the lower product moved an atom of the slab by 3.7 Å, against 0.2 in r²SCAN+rVV10, and opened 4 bonds in all, against 2, so that value may be for another structure.", "The clean slab wasn't at its lowest form, and may have lower ones still."]}, "runs_below": "They are those on the slab with its adsorbate, and any that ran out of memory. The references' had like inputs, and are left out with their warnings. The first steps were stopped after six on purpose, which the DFT code can call a failure.", "run_times": ["relaxations with a learned potential, and not DFT, 2 runs (99 atoms): 18 to 23 s each on one shared H100.", "search for poses with the learned potential PET-MAD-S 1.6.0 and D3, 2 runs (99 atoms): 503 to 718 s each on 16 vCPUs (AMD EPYC, Intel Xeon).", "r²SCAN+rVV10 first steps from several poses in the DFT code, 8 runs (99 atoms): 373 to 756 s each on 8 vCPUs (AMD EPYC, Intel Xeon).", "r²SCAN+rVV10 relaxation, 9 runs (99 atoms): 146 to 416 s each on 8 vCPUs (AMD EPYC).", "r²SCAN+rVV10 forces at displaced structures, for vibrations, in the DFT code, 2 runs (99 atoms): 1,458 to 1,591 s each on 8 vCPUs (AMD EPYC).", "r²SCAN+rVV10 single point, 7 runs (99 atoms): 203 to 918 s each on 16 vCPUs (AMD EPYC, Intel Xeon).", "rev-vdW-DF2 relaxation, 2 runs (99 atoms): 194 to 218 s each on 8 vCPUs (AMD EPYC).", "rev-vdW-DF2 single point, 2 runs (99 atoms): 52 to 56 s each on 16 vCPUs (AMD EPYC).", "vdW-DF2 relaxation, 2 runs (99 atoms): 245 to 350 s each on 8 vCPUs (AMD EPYC).", "vdW-DF2 single point, 2 runs (99 atoms): 91 to 108 s each on 16 vCPUs (AMD EPYC).", "RPBE relaxation, 2 runs (99 atoms): 242 to 377 s each on 8 vCPUs (AMD EPYC, Intel Xeon).", "RPBE single point, 2 runs (99 atoms): 93 to 123 s each on 16 vCPUs (AMD EPYC)."]}